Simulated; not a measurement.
{"formula": "Cu3Pd3Se8", "space_group": "R-3m", "property": "optical response and colour of a metal", "method": {"name": "r²SCAN", "program": "dft", "known_error": "In our tests on 21 metals, its reflectance near 633 nm missed the measured one by 4 percentage points in the median, but by 19 to 28 in copper, TiN and AuAl₂, and in an earlier test by 38 in VN."}, "notes": ["The spectrum is that of independent particles, without local fields or spin–orbit coupling. The free electrons' damping isn't calculated, but taken as 0.1 eV. The transitions between bands are smeared by 0.1 eV, and their lifetimes, which would smooth peaks and dips, are left out.", "A reflectance is a flat surface's at normal incidence, and the colour is that of its mirror reflection in daylight. They and ε are means over polarisations. The film is free-standing and has that mean ε, and the sunlight is AM1.5G. The sphere is far smaller than the wavelength, and a value for a range is a mean over photon energy.", "r²SCAN puts the filled d bands of Cu too high, so any transitions from them begin too low, in a true metal by some tenths of an eV.", "The lowest plasmon is taken as the first energy at which ε₁ rises through zero with an ε₂ under 2, or under 5 if that zero is sharp. The strongest peak of energy loss can lie far higher. Over 8 eV ε₁ often grazes zero, so the plasmon can be many eV wide, and another zero could have counted. Its energy hasn't been tested against measurement."], "structure": {"cell": {"a": 7.404, "c": 17.799}, "sites": [["Cu", "3a", 0, 0, 0], ["Cu", "6c", 0, 0, 0.3813], ["Pd", "9d", 0.5, 0, 0.5], ["Se", "6c", 0, 0, 0.2432], ["Se", "18h", 0.1552, 0.8448, 0.0853]], "relaxed_in": "r²SCAN", "starting_structure": "a calculated one from the Alexandria database"}, "values": {"unscreened_plasma_energy_of_free_electrons_eV": 2.74, "polarisation_of_plasmon_and_onset": "none, as they are those of the mean ε", "lowest_plasmon_eV": 18.75, "interband_onset_eV": null, "reflectance_percent": {"450 nm": 55, "550 nm": 58, "633 nm": 56, "650 nm": 55}, "permittivity_at_633_nm": {"ε1": -1.7, "ε2": 20}, "interband_ε2": {"0.5 eV": 35, "0.75 eV": 29, "1 eV": 23, "1.25 eV": 24, "1.5 eV": 25, "2 eV": 20, "3 eV": 7.2, "5 eV": 3.8}, "plasmonic_quality_−ε1/ε2_at_633_nm": 0.08, "colour_CIELAB": {"L*": 80, "a*": -3, "b*": 2, "C*": 4}, "sunlight_absorbed_by_an_opaque_piece_percent": 44, "daylight_through_a_10_nm_film_percent": 25, "width_of_hyperbolic_range_eV": 0.0, "absorption_of_a_small_sphere_in_water_um2_per_um3": {"400 to 700 nm": 23, "700 to 1350 nm": 5.6}, "mean_interband_ε2_from_800_to_2500_nm": 26}, "ground_state": {"method": "r²SCAN", "program": "dft", "energy_above_hull_meV_per_atom": 24, "magnetic_order": "none"}, "notes_on_the_results": {"notes": ["The free electrons' plasma energy is 2.74 eV (2.8 across c and 2.7 along c). The mean ε₁ first rises through zero at 0.81 eV, but with an ε₂ of 29 that is too damped to count as a plasmon. The lowest zero that is sharp, or has little loss, is the plasmon at 18.75 eV. By axis, the lowest plasmons are: none under 8 eV (a zero at 0.74 eV is too damped) across c and 3.79 eV (a zero at 0.51 eV is too damped) along c.", "Up to 8 eV, the mean ε₂ of the transitions between bands has local peaks of 4.8 at 4.4 eV and 5.4 at 6.4 eV. It is already over 1 at 0.3 eV, the lowest energy that is looked at, so no onset is given. A clear window, in which it stays under 1 just above the plasmon, is looked for only where the plasmon lies under 5 eV.", "Between 0.5 and 5 eV, a small sphere of it in water absorbs with its most prominent peak at 3.41 eV, where its cross-section for each volume is 73 μm² per μm³ and ε is −2.1 + 4.0i. The sphere's plasmon needs ε₁ near −3.5 and a small ε₂.", "From 0.74 eV to 1.03 eV, ε₁ is negative for one polarisation and positive for another, and that is the widest of several such stretches. But to count as hyperbolic it has to be larger in size than ε₂ in both, and no such range is 0.05 eV wide. Within that stretch it comes nearest at 0.92 eV, where ε is 4.9 + 26i across c and −4.9 + 26i along c."]}, "run_times": {"this_property": ["r²SCAN single point with independent-particle optics (14 atoms, 6×6×6 k-mesh, 218 bands, k·p interpolation between the k-points): 2.6 min on 4 vCPUs (AMD EPYC)."]}}